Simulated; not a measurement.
{"formula": "SrCaLa2In4", "space_group": "R-3m", "property": "orbital make-up of the electronic states", "method": {"name": "r²SCAN, with Löwdin's projections of the states", "program": "our DFT code", "known_error": "In our tests on 61 crystals, our DFT code and VASP agreed within 0.05 eV on a centre and 1 point on a share nine times in ten, but another choice of orbitals often changes a share by 10 to 60% of itself, and typically moves a centre by 0.1 eV, or by 0.3 for an early metal's d and 0.7 for a metal's p."}, "notes": ["Our DFT code projects the states on free atoms' orbitals, made orthogonal by Löwdin's method, and our own script averages over energy, so counts and shares are approximate.", "A shell's centre is the mean energy of the middle 80% of its filled states, over all its element's atoms, and its marks are the means around their 10% and 90% points. Its count includes its share of the bonds, so a formally empty shell has one too.", "Energies are from the Fermi level, and states are counted down to −12 eV, or −17 for La 5d, In 5s and In 5p. A shell may have gaps between its marks, so its centre is a mean and needn't be a level. Weight in a distant band can pull a mark far out, and the centre too.", "Densities of states are of both spins, and are converged to about 5%, except beside narrow peaks and in dips. Those at the Fermi level are averaged over about 0.1 eV, so beside a steep edge they take in its tail.", "The rest of the states lies in shells that aren't named, such as most elements' outer s, or in no orbital, as between the atoms. Most metals' empty p shells aren't projected on, so their neighbours' counts and shares take in part of that weight.", "The empty d shells of Sr and Ca are projected on for the shares, and not for the counts.", "The d shells of Sr, Ca and La are wide enough to take in part of the neighbours' states, so their weight in the filled states and at the Fermi level can be too high.", "The f shell of La is empty in the free atom, so its count is mixed in from other states, and its weight in the filled states and at the Fermi level depends much on the projection.", "These states are calculated without spin–orbit coupling, which would split In 5p."], "values": {"filled_shells": {"La 5d": {"electrons_per_atom": 2.3, "centre_eV": -2.01, "lower_mark_eV": -5.3, "upper_mark_eV": -0.3}, "La 4f": {"electrons_per_atom": 0.2, "centre_eV": -0.82, "lower_mark_eV": -2.9, "upper_mark_eV": -0.1}, "In 5s": {"electrons_per_atom": 1.4, "centre_eV": -5.38, "lower_mark_eV": -6.4, "upper_mark_eV": -3.3}, "In 5p": {"electrons_per_atom": 2.3, "centre_eV": -1.48, "lower_mark_eV": -3.7, "upper_mark_eV": -0.3}}, "states_at_the_fermi_level_per_eV_per_atom": 0.6, "mean_states_per_eV_per_atom_in_ranges_from_the_fermi_level": {"−1.5 to 0 eV": 0.65, "−0.3 to 0 eV": 0.71, "0 to 0.3 eV": 0.62, "0 to 1.5 eV": 1.08}, "shares_at_the_fermi_level_percent": {"In 5p": 39, "La 5d": 30, "Sr 4d": 10, "Ca 3d": 8, "La 4f": 6, "In 5s": 4, "the rest": 4}, "states_at_the_fermi_level_per_eV_per_atom_of_its_element": {"Sr 4d": 0.5, "Ca 3d": 0.37, "La 5d": 0.72, "La 4f": 0.14, "In 5s": 0.044, "In 5p": 0.47}}, "structure": {"cell": {"a": 5.587, "c": 27.484}, "sites": [["Sr", "3a", 0, 0, 0], ["Ca", "3b", 0, 0, 0.5], ["La", "6c", 0, 0, 0.2485], ["In", "6c", 0, 0, 0.1262], ["In", "6c", 0, 0, 0.3769]], "relaxed_in": "r²SCAN", "starting_structure": "a calculated one from the Alexandria database"}, "ground_state": {"method": "r²SCAN", "program": "our DFT code", "energy_above_hull_meV_per_atom": 26, "magnetic_order": "none"}, "notes_on_the_results": {"notes": ["Within 1.5 eV of the Fermi level the density of states, per eV and atom and averaged over about 0.1 eV, is highest (2.38) at the upper end of that range. Within 1.5 eV of the Fermi level it is lowest (0.41) at −0.50 eV."]}, "run_times": {"this_property": ["Our DFT code, r²SCAN single point with density of states, 2 runs (8 atoms, 8×8×8 k-mesh, 14×14×14 k-mesh for the density of states): 30 to 31 s each on 16 vCPUs (AMD EPYC).", "Of these, the runs added for the analysis of the shells (methods run: r²SCAN) used 8.0 vCPU-minutes.", "Of these, the runs added for the analysis of the Fermi level (methods run: r²SCAN) used 8.3 vCPU-minutes.", "A calculation may also rest on runs that weren't added for it."]}}